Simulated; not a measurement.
{"material": "amorphous In₃₁Sn₂₇Ga₂₃Zn₁₉ oxide", "nominal_atomic_percent": {"Ga": 9.06, "In": 12.2, "O": 60.63, "Sn": 10.63, "Zn": 7.48}, "how_its_cells_were_made": "The learned potential PET-MAD-S 1.6 cooled 6 melts of about 103 atoms (starting temperature 3500 to 4100 K) at 78 to 89 K/ps, with its pressure corrected to DFT's, to 45% of their starting temperature, and then to 300 K in a few ps. VASP, in r²SCAN+rVV10 without spin, then relaxed each glass's atoms and volume at 0 K. Springs kept the hot anions from pairing. So fast a quench leaves more disorder than a real glass has, and the composition may really crystallise or unmix.", "cells": 6, "density": {"method": "The volume that VASP's r²SCAN+rVV10 gave after the learned potential's quench.", "known_error": "It was 4% from the measured density (root mean square) in 45 oxide glasses and dense films.", "g_per_cm3": 6.32}, "thermal_conductivity": {"method": "Calculated by the harmonic theory of Allen and Feldman, in r²SCAN+rVV10 without spin, by our plane-wave PAW DFT code. That relaxed each cell's atoms again at its volume, to 0.003 eV/Å, and found its force constants by perturbation theory, at 500 eV and Γ. They were interpolated to 4×4×4 wavevectors, with the long-ranged forces of the Born charges. A mode's diffusivity sums its couplings to the others by the heat flux, and we gave that sum's delta function a Gaussian's standard deviation of 0.97 to 1 meV, which is four spacings of the lower half of the modes. The modes have Bose–Einstein statistics, and the structure is frozen at every temperature. Anharmonicity, the long free paths of sound waves, any electrons' heat and a film's interfaces are left out.", "known_error": "It usually reads low, and it failed its check on films. For about 55 bulk oxide glasses at room temperature, it gave a median 0.8 of the measured value, and 0.65 to 1.1 for eight in ten. About a quarter of those were measured as diffusivities, which we multiplied by our own heat capacities. For 19 oxide and nitride films the median was 0.8 too, but that range was 0.5 to 1.6, and it predicted the changes between one laboratory's films no better than assuming none. In–Zn and In–Ga–Zn oxides read 0.45 to 0.75, and no oxide of Hf or Zr could be checked. Other temperatures are nearly unchecked, and the cold values can be much lower still, as Si₃N₄'s was at 100 K.", "numerical_tests": "In tests on three to fourteen oxide cells each, other k-points, a higher cutoff or HSE06 moved the value at 300 K by under 2%. Twice the atoms moved Al₂O₃'s by 2%, and SiO₂'s by −1 ± 8%. VASP's force constants, with our own sum, agreed within 3% in two cells.", "at_300_k_w_per_m_k": 0.806, "its_standard_error_over_the_cells": 0.02, "by_cell_at_300_k_w_per_m_k": {"1": 0.801, "2": 0.743, "3": 0.856, "4": 0.823, "5": 0.806, "6": 0.809}, "thermal_diffusivity_at_300_k_mm2_per_s": 0.315, "by_temperature_w_per_m_k": {"100 K": 0.451, "150 K": 0.594, "200 K": 0.692, "250 K": 0.759, "300 K": 0.806, "400 K": 0.864, "500 K": 0.895, "600 K": 0.913}}, "minimum_thermal_conductivity": {"method": "Cahill and Pohl's formula, for comparison, with the speeds of sound from Voigt's averages of VASP's r²SCAN+rVV10 elastic constants. For those a learned potential proposed how the ions follow a strain.", "known_error": "For about 75 oxides and nitrides, the value at 300 K was a median 1.0 times the measured one, and 0.7 to 1.6 for eight in ten. Such cells' Young's moduli average about a fifth under the measured ones, so the speeds are probably a tenth low.", "longitudinal_and_transverse_speeds_km_per_s": [5.12, 2.59], "at_300_k_w_per_m_k": 0.95, "at_high_temperature_w_per_m_k": 1.1}, "thermodynamics": {"method": "Our harmonic sums over the same r²SCAN+rVV10 modes of our DFT code, at constant volume.", "known_error": "They weren't checked against measurements. They leave out anharmonicity, expansion, the glass transition and the configurational entropy.", "heat_capacity_j_per_g_k": {"100 K": 0.178, "150 K": 0.26, "200 K": 0.323, "250 K": 0.371, "300 K": 0.405, "400 K": 0.448, "500 K": 0.472, "600 K": 0.487}, "vibrational_entropy_at_300_k_j_per_k_and_mole_of_atoms": 21.1, "zero_point_energy_mev_per_atom": 64.8}, "vibrations": {"method": "Our sums over the same harmonic r²SCAN+rVV10 modes and Allen–Feldman diffusivities of our DFT code, with the cells pooled. A participation ratio is 1 where all atoms share a mode's energy equally.", "known_error": "They weren't checked against measurements. In four cells of various glasses, VASP's wavenumbers agreed within about 5 cm⁻¹ (root mean square). So small a cell describes the lowest band poorly, and overstates a localised mode's participation ratio.", "columns": ["per cent of the modes", "their mean diffusivity in mm²/s", "per cent of the conductivity at 300 K", "their mean participation ratio at Γ", "per cent of the infrared intensity at Γ, by the Born charges of every cell"], "by_wavenumber_per_cm": {"0 to 50": [1.7, 0.862, 6.1, 0.14, 0.3], "50 to 100": [8.4, 0.479, 16.3, 0.27, 1.2], "100 to 150": [11.4, 0.411, 18.7, 0.32, 2.2], "150 to 200": [10.0, 0.385, 14.9, 0.38, 4.4], "200 to 250": [9.1, 0.315, 10.7, 0.4, 5.7], "250 to 300": [7.7, 0.235, 6.4, 0.37, 7.6], "300 to 350": [6.6, 0.199, 4.4, 0.31, 8.7], "350 to 400": [5.6, 0.204, 3.6, 0.26, 9.7], "400 to 450": [5.7, 0.221, 3.7, 0.24, 14.5], "450 to 500": [6.0, 0.248, 4.1, 0.26, 13.9], "500 to 550": [6.1, 0.247, 3.8, 0.26, 11.6], "550 to 600": [6.1, 0.225, 3.1, 0.24, 7.2], "600 to 650": [5.5, 0.198, 2.2, 0.2, 5.7], "650 to 700": [4.6, 0.159, 1.3, 0.16, 3.6], "700 to 750": [3.4, 0.073, 0.4, 0.09, 2.2], "750 to 800": [1.6, 0.035, 0.1, 0.04, 1.2], "800 to 850": [0.3, 0.01, 0.0, 0.02, 0.3], "850 to 900": [0.1, 0.007, 0.0, 0.01, 0.1]}}, "dielectric_response": {"method": "Perturbation theory in r²SCAN+rVV10 by our DFT code, on a shifted 2×2×2 mesh, with the ions' part from the harmonic modes at Γ. One soft mode can dominate that part in a cell, so these are medians over every cell.", "known_error": "These weren't themselves checked against measurements. In 356 oxide cells both constants were a median 2% above those of a method in VASP, whose static constant erred by about 25% against measured oxides. That one was 1.6 to 1.8 times too high for five of nine films with much La or Zr, and only 0.4 to 0.6 of the four highest measured constants, those of Nb₂O₅, SrTa₂O₆, LaLuO₃ and a bismuth borate.", "electronic_dielectric_constant": 4.22, "static_dielectric_constant": 15.7, "mean_born_charges_e": {"Ga": 2.98, "In": 3.28, "O": -2.09, "Sn": 4.01, "Zn": 2.2}}, "run_times": ["r²SCAN+rVV10 relaxation, perturbation theory with a field and Allen–Feldman sums in our DFT code, 6 runs (102 to 104 atoms): 621 to 829 s each on 16 vCPUs (AMD EPYC)."]}